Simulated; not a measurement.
{"formula": "SrCO3", "space_group": "Pmmn", "property": "infrared spectrum", "method": {"name": "r²SCAN, from the harmonic vibrations at Γ and the Born charges", "program": "dft", "known_error": "In our tests of r²SCAN on 200 measured infrared and Raman lines of 41 crystals, half of the frequencies were within 1.6% and nine in ten within 7%, soft ones worst, but no intensity was compared with a measurement."}, "notes": ["By symmetry, the optical modes are 5Ag + B1g + 4B2g + 5B3g, seen in Raman spectra alone; 4B1u + 4B2u + 3B3u, seen in infrared spectra alone; and Au, seen in neither.", "Only a few kinds of bond are examined in naming a mode's motion, so it may also stretch others.", "The lines are at their harmonic, transverse frequencies. Stability away from Γ wasn't calculated. Intensities are areas, averaged over directions and for a mole of the formula as it's written. A relative one has the largest as 100, and is null where symmetry forbids the line. Brackets give the direction of the field that is absorbed. Only the main shares of the kinetic energy are given.", "The remaining notes are on the crystal's structure and ground state.", "The gap in r²SCAN is typically 20 to 30% too narrow, by our tests."], "caution": "Some of these results are doubtful; see the notes after them.", "structure": {"origin_choice": 2, "cell": {"a": 5.014, "b": 5.212, "c": 4.449}, "sites": [["Sr", "2a", 0.25, 0.25, 0.1191], ["C", "2b", 0.25, 0.75, 0.4941], ["O", "2b", 0.25, 0.75, 0.2034], ["O", "4e", 0.25, 0.5356, 0.6361]], "relaxed_in": "r²SCAN", "starting_structure": "a calculated one from the Open Quantum Materials Database"}, "values": {"infrared_active_lines": 11, "strongest_line_cm-1": 1409, "its_intensity_km_per_mol": 1448, "total_intensity_km_per_mol": 3381, "highest_polar_longitudinal_frequency_cm-1": 1557, "lines": [{"frequency_cm-1": 20, "symmetry": "Au", "relative_intensity": null, "raman_active": false, "kinetic_energy": "O 100%", "motion": "turns CO₃ groups"}, {"frequency_cm-1": 63, "symmetry": "B3u (∥ a)", "relative_intensity": 12, "raman_active": false, "kinetic_energy": "O 50%, Sr 40%", "motion": "shifts CO₃ groups"}, {"frequency_cm-1": 100, "symmetry": "B3g", "relative_intensity": null, "raman_active": true, "kinetic_energy": "O 47%, Sr 41%"}, {"frequency_cm-1": 100, "symmetry": "Ag", "relative_intensity": null, "raman_active": true, "kinetic_energy": "Sr 93%"}, {"frequency_cm-1": 101, "symmetry": "B2g", "relative_intensity": null, "raman_active": true, "kinetic_energy": "Sr 99%"}, {"frequency_cm-1": 156, "symmetry": "B2g", "relative_intensity": null, "raman_active": true, "kinetic_energy": "O 99%", "motion": "turns CO₃ groups"}, {"frequency_cm-1": 162, "symmetry": "B2u (∥ b)", "relative_intensity": 11, "raman_active": false, "kinetic_energy": "O 58%, Sr 33%"}, {"frequency_cm-1": 166, "symmetry": "B1u (∥ c)", "relative_intensity": 16, "raman_active": false, "kinetic_energy": "O 50%, Sr 41%", "motion": "shifts CO₃ groups"}, {"frequency_cm-1": 172, "symmetry": "Ag", "relative_intensity": null, "raman_active": true, "kinetic_energy": "O 77%, C 16%", "motion": "shifts CO₃ groups"}, {"frequency_cm-1": 183, "symmetry": "B3g", "relative_intensity": null, "raman_active": true, "kinetic_energy": "Sr 55%, O 40%"}, {"frequency_cm-1": 210, "symmetry": "B3u (∥ a)", "relative_intensity": 0, "raman_active": false, "kinetic_energy": "O 99%", "motion": "turns CO₃ groups"}, {"frequency_cm-1": 246, "symmetry": "B2u (∥ b)", "relative_intensity": 4, "raman_active": false, "kinetic_energy": "O 90%", "motion": "turns CO₃ groups"}, {"frequency_cm-1": 275, "symmetry": "B3g", "relative_intensity": null, "raman_active": true, "kinetic_energy": "O 94%", "motion": "turns CO₃ groups"}, {"frequency_cm-1": 276, "symmetry": "B2g", "relative_intensity": null, "raman_active": true, "kinetic_energy": "O 81%, C 19%", "motion": "shifts CO₃ groups"}, {"frequency_cm-1": 289, "symmetry": "B1g", "relative_intensity": null, "raman_active": true, "kinetic_energy": "O 100%", "motion": "turns CO₃ groups"}, {"frequency_cm-1": 705, "symmetry": "B3g", "relative_intensity": null, "raman_active": true, "kinetic_energy": "O 93%", "motion": "bends CO₃ groups"}, {"frequency_cm-1": 707, "symmetry": "B2u (∥ b)", "relative_intensity": 2, "raman_active": false, "kinetic_energy": "O 91%", "motion": "bends CO₃ groups"}, {"frequency_cm-1": 709, "symmetry": "Ag", "relative_intensity": null, "raman_active": true, "kinetic_energy": "O 91%", "motion": "bends CO₃ groups"}, {"frequency_cm-1": 713, "symmetry": "B1u (∥ c)", "relative_intensity": 0, "raman_active": false, "kinetic_energy": "O 92%", "motion": "bends CO₃ groups"}, {"frequency_cm-1": 862, "symmetry": "B3u (∥ a)", "relative_intensity": 4, "raman_active": false, "kinetic_energy": "C 82%, O 18%", "motion": "bends CO₃ groups"}, {"frequency_cm-1": 865, "symmetry": "B2g", "relative_intensity": null, "raman_active": true, "kinetic_energy": "C 80%, O 20%", "motion": "bends CO₃ groups"}, {"frequency_cm-1": 1086, "symmetry": "B1u (∥ c)", "relative_intensity": 0, "raman_active": false, "kinetic_energy": "O 100%", "motion": "stretches C–O symmetrically"}, {"frequency_cm-1": 1087, "symmetry": "Ag", "relative_intensity": null, "raman_active": true, "kinetic_energy": "O 100%", "motion": "stretches C–O symmetrically"}, {"frequency_cm-1": 1397, "symmetry": "Ag", "relative_intensity": null, "raman_active": true, "kinetic_energy": "C 74%, O 26%", "motion": "stretches C–O antisymmetrically"}, {"frequency_cm-1": 1409, "symmetry": "B2u (∥ b)", "relative_intensity": 100, "raman_active": false, "kinetic_energy": "C 72%, O 28%", "motion": "stretches C–O antisymmetrically"}, {"frequency_cm-1": 1440, "symmetry": "B1u (∥ c)", "relative_intensity": 83, "raman_active": false, "kinetic_energy": "C 73%, O 27%", "motion": "stretches C–O antisymmetrically"}, {"frequency_cm-1": 1483, "symmetry": "B3g", "relative_intensity": null, "raman_active": true, "kinetic_energy": "C 74%, O 26%", "motion": "stretches C–O antisymmetrically"}]}, "ground_state": {"method": "r²SCAN", "program": "dft", "energy_above_hull_meV_per_atom": 91, "magnetic_order": "none"}, "notes_on_the_results": {"notes": ["The second strongest line, at 1440 cm⁻¹, is 83% as strong as the strongest, so a small error could make them change places.", "The Born charges, as means over directions and each element's atoms, are 2.63 for Sr, 2.14 for C and −1.59 for O. A line's dipole needn't follow from the mean Born charges, since their principal values run from 0.33 to 3.21 for C and from −2.53 to −0.90 for O.", "The lowest vibration at Γ, at 20 cm⁻¹, is too near zero to tell whether the crystal would distort.", "The remaining notes are on the crystal's structure and ground state.", "The crystal lies 91 meV per atom above another structure of this formula, a measured one (COD 9008198) in space group Pnma."]}, "run_times": {"this_property": ["r²SCAN DFPT Γ-point phonons, permittivity and Born charges with their ground state (10 atoms, 96 k-points, further k-points of its own for the field's response): 13 s on 16 vCPUs (AMD EPYC)."]}}